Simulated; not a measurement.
{"film": "amorphous Ga–Zn oxide (Ga:Zn = 1:5)", "defect": "one added H", "method": "Plane-wave PAW DFT in VASP 6.6.1, with the potentials In_d, Ga_d_GW, Zn, O and H, at 450 eV, in a periodic amorphous cell of about 72 metal atoms, made self-consistent at the one k-point (¼, ¼, ¼). Each run begins with a rough one in PBEsol, which in a charged cell gives a BRMIX warning, as it starts from neutral atoms. Every run is a single point at a structure that r²SCAN relaxed in our DFT code, in a cell that a learned potential had quenched. A defect's structure is a minimum from a search about one site. It needn't be the lowest there, nor its charge the stable one. The cell has one defect for about 100 O, and a uniform background cancels any charge. Its O are matched to the perfect film's by the least movement, which also names any vacant site, and a distance from the defect is from the nearest of that site and its H. r²SCAN and LAK are meta-GGAs, and HSE06 is a screened hybrid. A shift is a core electron's binding energy, as XPS sees it, less its element's mean in the perfect cell. An initial-state shift has no hole, and is that of the depth of r²SCAN's 1s level, for the metals too. A shift with the hole comes from the cost in total energy of taking an electron from one atom's O 1s, In 3d, Ga 2p or Zn 2p shell and out of the cell, while the valence electrons relax, without spin, and the atoms and the other core electrons are held. That cost less the 1s level's depth is set against its mean over eight O, or two atoms of that metal, drawn at random from the perfect cell, and the difference is added to the initial-state shift. A defect's cell is aligned with the perfect one on the levels of the half of the atoms that lie furthest from the defect. The atoms described are any hydroxyl's O, the nearest metal to any H on metal and, where electrons are trapped, the nearby metal or pair of metals whose spheres gain most s electrons in r²SCAN. Beside an H, those must also match the metals that hold the electrons in our DFT code. If that leaves no O or no metal, the most changed one is added, which is that within 4 Å whose 1s level the defect moves most, up or down. In, Ga and Zn count as bonded to O within 2.65, 2.35 and 2.5 Å, and to H within 2.45, 2.2 and 2.25, and H to O within 1.3.", "film's_making": "The film is modelled by 7 cubic, periodic and stoichiometric cells of 150 atoms, with no surface and no hydrogen of their own. A learned potential cooled each from a melt, at 30 K/ps from 1,900 to 700 K, at no pressure. Most compositions were cooled more slowly, but those like this one then tend to crystallise. 1 more of this film's cells was dropped for beginning to crystallise. r²SCAN relaxed the cells to zero pressure, though a cube keeps a shear stress of about 1 GPa, and aged them: it put a vacancy (neutral, and +2) or a proton at each O, or a hydride beside each metal atom, relaxed, undid that and relaxed again, and kept any form that was over 0.04 eV lower with no O–O or metal–metal bond. A wider search can still find lower ones. A sputtered or ALD film isn't made so, and its structure may differ.", "known_errors": "An initial-state shift can have the wrong sign beside a defect: in our first 450 or so defects, r²SCAN's hole added 0.4 to 1.0 eV at a hydroxyl, and took 0.3 to 1.0 eV from a metal with trapped electrons, 0.2 ± 0.1 from a hydride's metal and 0.1 ± 0.2 from an O beside a vacancy. Beside a charged defect that was alone, with no free carriers, the shifts would be roughly 0.2 eV higher for each positive charge and lower for each negative one, which can be 100% of them, and that isn't added. The few drawn atoms leave the zero of the shifts with a hole unsure by about 0.04 eV, or 8% of a shift of 0.5 eV. In five defects' cells, a cutoff of 600 eV or four k-points moved r²SCAN's shifts by at most 0.01 eV, or 2% of their mean size. Between gases, such shifts were within about 5% of those of PySCF with all electrons, though each metal had only two or three gases. No larger cell was tried, and no second code has repeated a film.", "lab_check": "Against hydroxyls' measured O 1s shifts in eight crystalline hydroxides and oxyhydroxides, r²SCAN's were 14% (0.16 eV) off on average, mostly too small, which passes our bar of 25%. LAK's and HSE06's were 12% off. In amorphous InGaZnO₄, ZnGa₂O₄ and ZnAl₂O₄, seven separations of O 1s from a metal's line, less the same in that metal's own oxide, were 92% (0.23 eV) off in r²SCAN, which misses that bar, though the sources themselves scatter by 0.1 to 0.3 eV. The shifts of metal–metal bonds in GaSe and InSe had the right sign and were 33% too small, but are too few for a test. No shift at a vacancy or a hydride was checked.", "series": "XPS shifts: added H atoms in amorphous Ga–Zn oxide (Ga:Zn = 1:5)", "cell": {"name": "cell 2, site 108", "atoms_with_no_defect": "Ga12 Zn60 O78", "side_Å": 12.43, "film's_density_g/cm³": 5.27}, "charge": "−1", "hydrogen_is": "a hydroxyl", "atoms_within_4_Å_of_the_defect_or_described_below,_by_their_numbers_in_this_cell,_xyz_in_Å": "H 150: 0.00 0.00 0.00; O 90: 0.48 -0.84 0.06; Zn 58: 1.88 -0.81 -1.45; Zn 56: -0.77 -2.36 -0.38; Zn 53: 0.83 2.39 -0.58; Zn 44: 1.84 -1.08 1.49; O 117: 2.17 1.10 -1.31; O 143: -1.68 -1.56 -1.82; Zn 69: -0.62 1.85 2.39; O 93: 1.05 2.49 1.58; O 108: -2.28 0.87 2.09; O 81: -1.91 -2.31 1.22; Zn 16: -3.06 -0.79 1.24; Zn 13: -1.47 2.96 -1.01; O 79: 2.98 -2.02 -0.04; O 116: 3.14 0.24 1.84; O 135: 1.05 -1.94 3.04; Zn 32: 3.63 1.04 0.07; Ga 5: -3.24 -0.60 -1.92; O 126: 1.53 -1.66 -3.11; O 77: -3.84 0.06 -0.32; O 136: 0.06 0.75 -3.82; Zn 14: -0.88 -2.49 2.91", "about_this_form": ["Its H is bonded as at charge +1, and metals nearby trap the two further electrons. Except in Ga-rich films with no In, such forms nearly always lie over their site's form at +1 in HSE06, even with the Fermi level at the conduction edge.", "The film doesn't go back once this defect is undone, so its changes include a lasting rearrangement."], "atoms": [{"line": "O 1s of atom 90", "is": "a hydroxyl's O", "neighbours_(and_how_many_O_each_metal_has)": "Zn at 1.98 Å (4 O), Zn at 2.02 Å (4 O), Zn at 2.06 Å (4 O); H at 0.970 Å", "from_the_defect_Å": 0.97, "in_the_perfect_film": "Zn at 1.93 Å (4 O), Zn at 1.94 Å (4 O), Zn at 2.03 Å (4 O), Zn at 2.05 Å (4 O)", "moved_from_there_Å": 0.15, "initial-state_shift_in_r²SCAN_eV": 1.22, "of_which_the_change_from_the_perfect_film_eV": 1.43, "shift_with_the_hole_eV": {"r²SCAN": 1.93, "LAK": 2.05, "HSE06": 1.96}}, {"line": "Zn 2p of atom 13", "is": "a metal with a share of the trapped electrons", "neighbours": "O at 1.96 and 2.07 Å; nearest metal Zn at 2.41 Å", "from_the_defect_Å": 3.46, "in_the_perfect_film": "O at 1.93, 1.96, 2.04 and 2.14 Å; nearest metal Zn at 2.87 Å", "moved_from_there_Å": 1.02, "s_electrons_gained_in_r²SCAN": 0.17, "initial-state_shift_in_r²SCAN_eV": 0.88, "of_which_the_change_from_the_perfect_film_eV": 0.91, "shift_with_the_hole_eV": {"r²SCAN": 0.24, "LAK": 0.23, "HSE06": 0.14}}, {"line": "Zn 2p of atom 53", "is": "a metal with a share of the trapped electrons", "neighbours": "O at 2.00, 2.00 and 2.18 Å; nearest metal Zn at 2.41 Å", "from_the_defect_Å": 2.6, "in_the_perfect_film": "O at 1.91, 1.95, 2.05 and 2.07 Å; nearest metal Zn at 2.82 Å", "moved_from_there_Å": 1.23, "s_electrons_gained_in_r²SCAN": 0.08, "initial-state_shift_in_r²SCAN_eV": 0.38, "of_which_the_change_from_the_perfect_film_eV": 0.58, "shift_with_the_hole_eV": {"r²SCAN": -0.3, "LAK": -0.33, "HSE06": -0.45}}], "other_atoms_within_4_Å": {"columns": "the atom (and its neighbours), its distance from the defect in Å, its initial-state shift in r²SCAN, and the change in that from the perfect film, in eV", "rows": ["Zn 58 (4 O) 2.51 0.43 0.29", "Zn 56 (4 O) 2.51 -0.03 0.43", "Zn 44 (4 O) 2.60 0.42 0.35", "O 117 (Zn4) 2.76 0.04 0.29", "O 143 (GaZn2) 2.93 -0.19 -0.03", "Zn 69 (4 O, was 3 O) 3.09 -0.08 -1.19", "O 93 (GaZn3) 3.13 -0.22 -0.60", "O 108 (Zn4) 3.21 0.19 -0.10", "O 81 (Zn4) 3.24 0.25 0.15", "Zn 16 (4 O) 3.39 0.17 0.15", "O 79 (GaZn3) 3.60 0.66 0.26", "O 116 (Zn4) 3.65 -0.29 0.09", "O 135 (GaZn3) 3.76 0.50 0.04", "Zn 32 (4 O) 3.77 -0.31 0.24", "Ga 5 (4 O) 3.81 0.21 0.22", "O 126 (GaZn2) 3.84 0.10 0.10", "O 77 (GaZn3) 3.85 0.39 -0.15", "O 136 (GaZn2) 3.89 -0.33 0.17", "Zn 14 (4 O) 3.93 0.07 0.11"]}, "initial-state_shifts_in_r²SCAN_of_the_cell's_77_O_other_than_a_hydroxyl's": {"mean_change_from_the_perfect_film_of_the_11_within_4_Å_eV": 0.02, "greatest_eV": {"here": 0.76, "at_the_same_sites_in_the_perfect_film": 0.72}, "number_over_+0.8_eV": {"here": 0, "at_the_same_sites_in_the_perfect_film": 0}}, "rough_addition_to_the_shifts_beside_the_defect_if_it_were_alone,_with_no_background_or_free_carriers,_as_a_point_charge_in_the_film's_calculated_static_permittivity_eV": -0.25, "mean_seconds_for_one_hole_on_16_vCPUs,_with_the_last_two_starting_from_r²SCAN's_orbitals": {"the start in PBEsol": 197, "r²SCAN": 226, "LAK": 272, "HSE06": 2169}, "run_times": ["r²SCAN ground state, with core levels and field gradients, in VASP, 2 runs (150 to 151 atoms): 351 to 541 s each on 16 vCPUs (AMD EPYC).", "single points with a core hole in r²SCAN, then LAK, then HSE06, in VASP, 3 runs (151 atoms): 2,789 to 2,920 s each on 16 vCPUs (AMD EPYC).", "LAK ground state, with core levels and field gradients, in VASP (151 atoms): 438 s on 16 vCPUs (AMD EPYC).", "HSE06 ground state, with core levels and field gradients, in VASP (151 atoms): 2,752 s on 16 vCPUs (Intel Xeon)."]}